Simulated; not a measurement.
{"formula": "Sr3Fe2RhO9", "space_group": "P4/mmm", "property": "magnetic ground state among collinear orders", "method": {"name": "r²SCAN+U (U = 2.5 eV on Fe)", "program": "dft", "known_error": "On oxides and halides with a U in our tests, it told rightly whether a magnet has a net moment or is an antiferromagnet in 158 of 184, missed measured ordered moments by 0.3 μB on average, and gave an order to 10 of 11 that really have none. Its competing phases and elements may have used any of our builds. Put on one zero, their energies agreed within 0.13 meV per atom in nine of ten, but about one magnetic run in fifty ended in another state."}, "notes": ["The moments are spins alone, and a site's is that within a sphere whose radius is about 0.4 of its atom's shortest bond. That holds only a third to three quarters of a 4d or 5d ion's spin.", "A label such as O1 counts that element's sites, in the structure's order.", "Moments that are too large can reverse the polarisation's sign, as they do in iron."], "caution": "Some of these results are doubtful; see the notes after them.", "values": {"magnetic_order": "ferromagnetic", "kind_of_order_is_decided_in_this_method": true, "net_moment_μB_per_formula_unit": 10.02, "magnetisation_T": 0.66, "site_moments_μB": {"Fe": 3.58, "Rh": 0.86, "O1": 0.05, "O2": 0.22, "O3": 0.11, "O4": 0.09}, "spin_polarisation_at_fermi_level_percent": -16, "list_of_orders": [{"order": "parallel spins", "energy_meV_per_magnetic_atom": 0}, {"order": "spins opposed in none of the Fe–Fe pairs at 3.85 Å and half of the Fe–Rh pairs at 3.95 Å", "energy_meV_per_magnetic_atom": 7.7}, {"order": "Fe opposed to Rh (spins opposed in none of the Fe–Fe pairs at 3.85 Å and all of the Fe–Rh pairs at 3.95 Å) (0.6 μB on Rh)", "energy_meV_per_magnetic_atom": 17.8}]}, "structure": {"cell": {"a": 3.871, "c": 11.756}, "sites": [["Sr", "1a", 0, 0, 0], ["Sr", "2g", 0, 0, 0.3231], ["Fe", "2h", 0.5, 0.5, 0.1638], ["Rh", "1d", 0.5, 0.5, 0.5], ["O", "1c", 0.5, 0.5, 0], ["O", "2e", 0, 0.5, 0.5], ["O", "2h", 0.5, 0.5, 0.3311], ["O", "4i", 0, 0.5, 0.165]], "relaxed_in": "r²SCAN+U (U = 2.5 eV on Fe)", "starting_structure": "a calculated one, made by putting other elements into a structure from the Materials Project or the Crystallography Open Database and relaxing it with the learned potential PET-OMat"}, "ground_state": {"method": "r²SCAN+U", "program": "dft", "energy_above_hull_meV_per_atom": 26}, "notes_on_the_results": {"notes": ["By their coarse meshes of k-points, the list's energies can be several meV off.", "The polarisation is averaged over about 0.1 eV, and is negative since it favours the minority spin.", "Another structure of this formula, one from Alexandria in space group P-3m1, lies 13 meV per atom below the crystal.", "The pairs that O bridges at over 140° are Fe–O–Fe at 3.85 Å (180°) and 3.87 Å (179°); Rh–O–Rh at 3.87 Å (180°); and Fe–O–Rh at 3.95 Å (180°).", "This is the lowest state found from 15 collinear starts. The list's distances and energies, per Fe or Rh atom, are from rougher runs with fewer k-points, on the structure relaxed from parallel spins. With the two compared states relaxed and with the full k-points, the best other state lies 9.0 meV per Fe or Rh atom higher. The list leaves out further states, from +28 up.", "The Fe and Rh ions lie on a symmetry axis and, by a rough count from the net moment, may have their d level partly filled, and no run started from a Jahn–Teller distortion that alternates from ion to ion. So r²SCAN+U could have missed a gap that needs such a distortion, or an order of the orbitals or charges.", "The electrons with a U may settle in several states, and this is the lowest that a search found in this cell.", "The crystal comes out as a metal with its U, which suits insulators: a U favours moments, and an order of charges or orbitals that would open a gap can be missed.", "The ground state leaves out spin–orbit coupling, which is strong on Rh, and can change or remove the moments, and with them the order and any gap."]}}